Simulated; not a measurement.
{"formula": "Nb3Al", "space_group": "Pm-3n", "property": "sound speeds, the Debye temperature, and rough estimates of the thermal conductivity", "method": {"name": "Christoffel's equation for sound, starting from the crystal as relaxed in MS2", "program": "VASP 6.6.1", "run_in": "MS2", "by_quantity": ["Debye temperature, longitudinal speed of sound, transverse speed of sound: MS2, from the elastic constants"], "in_general": "The elastic constants, from strained cells in the ground state's own method, give the speeds and the Debye temperature. Cahill's model gives the conductivity of a glass, and Slack's formula a rough one for the crystal, with no scattering calculated and the anharmonicity guessed from Poisson's ratio. In our test on 51 measured crystals, with r²SCAN's elastic constants, Slack's was typically off by a factor of 2.6, either way. The ground state's own program gives the stresses. Our own scripts fit the elastic constants to them, and apply the published formulas."}, "structure": {"cell": {"a": 5.164}, "sites": [["Nb", "6c", 0.25, 0, 0.5], ["Al", "2a", 0, 0, 0]], "relaxed_in": "MS2", "starting_structure": "a calculated one from the Materials Project"}, "values": {"longitudinal_sound_speed_of_a_polycrystal_in_km/s": 5.41, "shear_sound_speed_of_a_polycrystal_in_km/s": 2.13, "Debye_mean_of_the_sound_speeds_in_km/s": 2.27, "highest_sound_speed_in_any_direction_in_km/s": 6.15, "lowest_sound_speed_in_any_direction_in_km/s": 1.51, "acoustic_impedance_of_a_polycrystal_in_MRayl": 39.9, "Debye_temperature_from_the_elastic_constants_in_K": 262, "least_lattice_thermal_conductivity_at_300_K_by_Cahill's_model_in_W/(m_K)": 0.73, "lattice_thermal_conductivity_at_300_K_by_Slack's_formula_in_W/(m_K)": null}, "notes_on_the_results": {"notes": ["Sound, from the elastic constants by VASP's MS2: in a polycrystal 5.41 km/s lengthwise and 2.13 in shear, from a bulk modulus of 171 GPa, a shear modulus of 33.5 GPa and a density of 7.37 g/cm³. Its acoustic impedance is 39.9 MRayl.", "The three waves' speeds in km/s are 6.15, 1.51 and 1.51 along a. Over all directions they range from 1.51 to 6.15.", "Debye temperature: 262 K, from a mean speed of 2.27 km/s, which is over the single crystal's directions and weights the slowest waves most.", "Cahill's model gives 0.73 W/(m K) at 300 K for the conductivity that its lattice would have as a glass, which is roughly the least that it could have.", "In MS2 it is a metal, whose electrons carry and scatter heat, so Slack's estimate is left out."]}, "run_times": {"this_calculation": ["The learned potential PET-OMat, finite-difference Hessian to precondition DFT's relaxation, 2 runs (8 atoms): 10 to 11 s each on 4 vCPUs (Intel Xeon).", "VASP, MS2 relaxation in a fixed cell for the elastic constants, 2 runs (8 atoms, 13×13×13 k-mesh): 19 min (7 steps) and 19 min (6 steps) on 32 vCPUs.", "Together these used 20 vCPU-hours."]}}